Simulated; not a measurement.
{"formula": "BeN6O14", "space_group": "Fdd2", "property": "effective masses", "method": {"name": "r²SCAN+rVV10 without spin–orbit coupling or phonons, as the bare bands' conductivity masses, averaged over each edge's carriers at 300 K", "program": "The DFT code and BoltzTraP2 26.3.1"}, "notes": ["A carrier's mass is the harmonic mean over directions.", "The distance to the next band is the least at one k-point, among the states within 0.1 eV of the edge.", "A density-of-states mass gives the effective density of states at 300 K, and can lie under the conductivity mass where a band isn't parabolic.", "Values are capped at 50 mₑ. A heavier mass is only rough, and the interpolation's noise can make it far too light.", "Coordinates of k are in the reciprocal axes of the conventional cell."], "caution": "Some of these results are doubtful; see the notes after them.", "structure": {"cell": {"a": 13.255, "b": 23.803, "c": 6.054}, "sites": [["Be", "8a", 0, 0, -0.0058], ["N", "16b", 0.0111, 0.1787, 0.6482], ["N", "16b", 0.1006, 0.4414, 0.2096], ["N", "16b", 0.0979, 0.0569, 0.274], ["O", "16b", 0.0138, 0.0724, 0.334], ["O", "16b", 0.0315, 0.4429, 0.3557], ["O", "16b", 0.0424, 0.1761, 0.483], ["O", "16b", 0.0729, 0.3247, 0.5986], ["O", "16b", 0.1031, 0.0182, 0.1189], ["O", "16b", 0.1119, 0.2351, 0.8873], ["O", "16b", 0.1227, 0.1443, 0.8923]], "relaxed_in": "r²SCAN+rVV10", "starting_structure": "a calculated one from the Open Quantum Materials Database"}, "values": {"electron_mass_mₑ": 34, "electron_masses_by_direction_mₑ": {"along a": 17, "along c": 40, "along b": "over 50"}, "electron_density_of_states_mass_mₑ": 18, "effective_density_of_conduction_states_at_300_K_per_cm3": 2e+21, "conduction_bottom_at": "Γ", "distance_to_the_next_conduction_band_eV": 0.0, "hole_mass_mₑ": "over 50", "hole_masses_by_direction_mₑ": {"along a": "over 50", "along b": "over 50", "along c": "over 50"}, "hole_density_of_states_mass_mₑ": 30, "effective_density_of_valence_states_at_300_K_per_cm3": 4.2e+21, "valence_top_at": "near k = (0.17, 0, 0.4)", "distance_to_the_next_valence_band_eV": 0.0}, "ground_state": {"method": "r²SCAN+rVV10", "program": "dft", "energy_above_hull_meV_per_atom": 31, "magnetic_order": "none"}, "notes_on_the_results": {"notes": ["Electrons, whose edge lies at Γ: 17.2 mₑ along a, 39.5 along c and 230 along b, with a harmonic mean of 34.1. Their density-of-states mass, with all bands and valleys, is 18.2 mₑ. At the edge's own wavevector, the next band lies 0.02 eV higher. Among the states within 0.1 eV of the edge, that vertical distance falls to zero.", "Holes, whose edge lies at a point near k = (0.17, 0, 0.4): 91 mₑ along a, 110 along b and 130 along c, with a harmonic mean of 110. Their density-of-states mass, with all bands and valleys, is 30.4 mₑ. At the edge's own wavevector, the next band lies 0.05 eV lower. Among the states within 0.1 eV of the edge, that vertical distance falls to zero.", "The gap of these bands, 1.76 eV, is well under HSE06's with spin–orbit coupling, 3.17, so their edges may be other states than the real ones, or have other shapes.", "The remaining notes are on the crystal's structure and ground state.", "In our tests on crystals of molecules, so narrow a gap in r²SCAN+rVV10 was typically 25 to 40% narrower than HSE06's, which may itself be too narrow."], "on_the_method": {"known_error": "We have no test on crystals of molecules or on bands as narrow as its electrons' and holes', whose masses depend strongly on the functional, and whose real carriers often hop as small polarons."}}, "run_times": {"this_property": ["r²SCAN+rVV10 single point with band energies, 4 runs (42 atoms, 20 k-points): from 27 s (bands at 37 k-points) to 2.1 min (bands at 320 k-points) on 16 vCPUs, summing to 4.5 min.", "r²SCAN+rVV10 single point with band energies (42 atoms, 20 k-points, bands at 1 k-point): 29 s on 4 vCPUs (Intel Xeon).", "BoltzTraP2, band interpolation and Boltzmann transport (42 atoms, 12 bands, 37 irreducible k-points): 5 s on 4 vCPUs (Intel Xeon).", "Together these used 74 vCPU-minutes."]}}